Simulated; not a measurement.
{"formula": "Sr2CoAuN", "space_group": "P4/mmm", "property": "electric field gradients and quadrupole couplings", "method": {"name": "r²SCAN", "program": "dft", "known_error": "These runs use the DFT code's usual PAW data, as the ground state did."}, "notes": ["The gradients are for atoms at rest. Vzz is the tensor's principal value of largest size. A coupling is the size of eQVzz/h, for the isotope's tabulated quadrupole moment Q (Stone, IAEA, INDC(NDS)-0833, 2021).", "Spin–orbit coupling is left out, which can move the gradients at and beside Au. In our tests it moved some heavy elements' by next to nothing, and Bi's in Bi₂Se₃ by over half.", "The gradients are those of the magnetic state, whose order, uneven filling of the orbitals or slight distortion can give a site a gradient or an asymmetry that the structure's symmetry forbids. Where it makes a site's atoms differ, the largest is given. An NQR line leaves out the hyperfine field of that order, which would split it.", "The remaining notes are on the crystal's structure and ground state.", "r²SCAN can give a metal moments that are too large, or that the real one lacks, and can choose the wrong order."], "caution": "Some of these results are doubtful; see the notes after them.", "values": {"sites": {"Sr": {"Vzz_1e21_V_per_m2": -11.3, "asymmetry": 0.4, "isotope": "87Sr", "quadrupole_coupling_size_MHz": 83.0, "highest_NQR_line_MHz": 13.7}, "Co": {"Vzz_1e21_V_per_m2": 1.49, "asymmetry": 0.0, "isotope": "59Co", "quadrupole_coupling_size_MHz": 15.2, "highest_NQR_line_MHz": 3.25}, "Au": {"Vzz_1e21_V_per_m2": -4.97, "asymmetry": 0.0, "Vzz_axis": "along c (towards a neighbouring Au)", "isotope": "197Au", "quadrupole_coupling_size_MHz": 65.7, "highest_NQR_line_MHz": 32.8}, "N": {"Vzz_1e21_V_per_m2": -2.47, "asymmetry": 0.0, "isotope": "14N", "quadrupole_coupling_size_MHz": 1.22, "highest_NQR_line_MHz": 0.915}}}, "structure": {"cell": {"a": 5.404, "c": 3.571}, "sites": [["Sr", "2e", 0, 0.5, 0.5], ["Co", "1a", 0, 0, 0], ["Au", "1c", 0.5, 0.5, 0], ["N", "1b", 0, 0, 0.5]], "relaxed_in": "r²SCAN", "starting_structure": "a calculated one from the Open Quantum Materials Database"}, "ground_state": {"method": "r²SCAN", "program": "dft", "energy_above_hull_meV_per_atom": 35, "magnetic_order": "antiferromagnetic"}, "notes_on_the_results": {"notes": ["At Au, a coarser mesh of k-points changes the gradient by 7%.", "By Löwdin's projections in the DFT code, Au's d orbitals hold 9.71 electrons, and dxy + dx²−y² − (dxz + dyz)/2 − dz² is 0.00, with z along the axis of Vzz. These counts move charge from anions to cations, so they compare only between sites with like neighbours, and to about 0.03 electron. A positive imbalance makes Vzz more positive, but uneven p orbitals, which aren't counted, often outweigh it.", "The gradient at Au is less sure than the known error says. Those of linear gold(I) were 11 to 38% too small, and those of square-planar gold(III) up to 1.9 mm/s off, most of all where the measured one is near zero.", "At Sr, Co and N, a coarser mesh of k-points may change the gradient by up to a quarter, or by 0.04 × 10²¹ V/m² where it is small."]}, "run_times": {"this_property": ["r²SCAN single point with electric field gradients (10 atoms, 1,936 k-points, spin-polarised): 36 s on 16 vCPUs (Intel Xeon).", "r²SCAN single point with electric field gradients on a coarser k-mesh as a check (10 atoms, 864 k-points, spin-polarised): 73 s on 4 vCPUs (Intel Xeon).", "r²SCAN single point (10 atoms, 512 k-points, spin-polarised): 28 s on 16 vCPUs (AMD EPYC).", "Together these used 22 vCPU-minutes."]}}